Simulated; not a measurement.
{"series": "The ions of MoOₙI2, in the gas", "what_changes": "the number of O ligands, n", "about": "These values are gathered from the members' own records, and the series may have further members that aren't given here. A pair of members is compared in the methods that have both. The methods disagree on it if two put it in opposite orders, each by more than any stated margin, and it's otherwise too close to tell if one is within that margin. Signs are counted likewise. A percentage is null where the mean size is within the margin. Agreement between methods doesn't show that they're right.", "quantities": [{"quantity": "the vertical ionisation energy, in eV", "methods_and_checks": ["Single points in PySCF, in a triple-zeta basis with diffuse functions (quadruple zeta for CCSD(T)), on ωB97X-D3(BJ) structures, with a shared spin–orbit shift and, unless the value is vertical, zero-point energy. A member may never have been made. The check that follows covers only the members that are marked as within it. On 24 measured vertical ionisation energies of transition metals' compounds (d⁰ and d¹⁰ halides and oxides, metallocenes and two carbonyls), ωB97M-V is off by a mean of 0.22 eV (2.3%), which passes the limit of 5% that was set beforehand, as do its trends."], "members": [{"member": "MoI2", "ωB97M-V": 8.36, "PBE0-D3(BJ)": 8.13, "r²SCAN-D4": 7.96, "B2GP-PLYP-D3(BJ)": 7.98, "CCSD(T)": 8.05}, {"member": "MoOI2", "note": "ωB97M-V is 0.42 eV from CCSD(T) for this value, so the main value is unsure. In the reference determinant of CCSD(T), MoOI2⁺ at the neutral's structure is a mixture of spins (⟨S²⟩ is 0.99, against 0.75 for a pure doublet), which makes CCSD(T) and B2GP-PLYP-D3(BJ) less sure.", "ωB97M-V": 8.95, "PBE0-D3(BJ)": 8.66, "r²SCAN-D4": 8.39, "B2GP-PLYP-D3(BJ)": 8.6, "CCSD(T)": 8.53}, {"member": "MoO2I2", "ωB97M-V": 9.96, "PBE0-D3(BJ)": 9.79, "r²SCAN-D4": 9.72, "B2GP-PLYP-D3(BJ)": 9.84, "CCSD(T)": 9.87}], "agreement": {"margin": 0.05, "all methods": {"on_each_member's_sign": {"agree": 3, "disagree": 0}, "on_each_pair's_order": {"agree": 3, "disagree": 0}}, "PBE0-D3(BJ) against ωB97M-V": {"on_each_member's_sign": {"agree": 3, "disagree": 0}, "on_each_pair's_order": {"agree": 3, "disagree": 0}, "mean_difference": -0.23, "mean_absolute_difference_as_percent_of_the_mean_size": 2.5, "mean_absolute_difference_in_changes_between_members_as_percent_of_their_mean_size": 7.5}, "r²SCAN-D4 against ωB97M-V": {"on_each_member's_sign": {"agree": 3, "disagree": 0}, "on_each_pair's_order": {"agree": 3, "disagree": 0}, "mean_difference": -0.4, "mean_absolute_difference_as_percent_of_the_mean_size": 4.4, "mean_absolute_difference_in_changes_between_members_as_percent_of_their_mean_size": 20.0}, "B2GP-PLYP-D3(BJ) against ωB97M-V": {"on_each_member's_sign": {"agree": 3, "disagree": 0}, "on_each_pair's_order": {"agree": 3, "disagree": 0}, "mean_difference": -0.283, "mean_absolute_difference_as_percent_of_the_mean_size": 3.1, "mean_absolute_difference_in_changes_between_members_as_percent_of_their_mean_size": 16.2}, "CCSD(T) against ωB97M-V": {"on_each_member's_sign": {"agree": 3, "disagree": 0}, "on_each_pair's_order": {"agree": 3, "disagree": 0}, "mean_difference": -0.273, "mean_absolute_difference_as_percent_of_the_mean_size": 3.0, "mean_absolute_difference_in_changes_between_members_as_percent_of_their_mean_size": 20.6}}}, {"quantity": "the adiabatic ionisation energy, in eV", "methods_and_checks": ["Single points in PySCF, in a triple-zeta basis with diffuse functions (quadruple zeta for CCSD(T)), on ωB97X-D3(BJ) structures, with a shared spin–orbit shift and, unless the value is vertical, zero-point energy. A member may never have been made. Each ion has the lowest form that any start reached. Other isomers weren't searched for, and may lie lower. The check that follows covers only the members that are marked as within it. On 23 measured adiabatic ionisation energies of transition metals' compounds (small oxides, carbonyls, Cp compounds and three monofluorides), ωB97M-V is off by a mean of 0.22 eV (2.9%), which passes the limit of 5% that was set beforehand, as do its trends."], "members": [{"member": "MoI2", "ωB97M-V": 8.31, "PBE0-D3(BJ)": 8.12, "r²SCAN-D4": 7.99, "B2GP-PLYP-D3(BJ)": 7.94, "CCSD(T)": 8.06}, {"member": "MoOI2", "ωB97M-V": 8.85, "PBE0-D3(BJ)": 8.6, "r²SCAN-D4": 8.38, "B2GP-PLYP-D3(BJ)": 8.28, "CCSD(T)": 8.53}, {"member": "MoO2I2", "ωB97M-V": 9.88, "PBE0-D3(BJ)": 9.81, "r²SCAN-D4": 9.82, "B2GP-PLYP-D3(BJ)": 9.82, "CCSD(T)": 9.9}], "agreement": {"margin": 0.05, "all methods": {"on_each_member's_sign": {"agree": 3, "disagree": 0}, "on_each_pair's_order": {"agree": 3, "disagree": 0}}, "PBE0-D3(BJ) against ωB97M-V": {"on_each_member's_sign": {"agree": 3, "disagree": 0}, "on_each_pair's_order": {"agree": 3, "disagree": 0}, "mean_difference": -0.17, "mean_absolute_difference_as_percent_of_the_mean_size": 1.9, "mean_absolute_difference_in_changes_between_members_as_percent_of_their_mean_size": 11.5}, "r²SCAN-D4 against ωB97M-V": {"on_each_member's_sign": {"agree": 3, "disagree": 0}, "on_each_pair's_order": {"agree": 3, "disagree": 0}, "mean_difference": -0.283, "mean_absolute_difference_as_percent_of_the_mean_size": 3.1, "mean_absolute_difference_in_changes_between_members_as_percent_of_their_mean_size": 26.1}, "B2GP-PLYP-D3(BJ) against ωB97M-V": {"on_each_member's_sign": {"agree": 3, "disagree": 0}, "on_each_pair's_order": {"agree": 3, "disagree": 0}, "mean_difference": -0.333, "mean_absolute_difference_as_percent_of_the_mean_size": 3.7, "mean_absolute_difference_in_changes_between_members_as_percent_of_their_mean_size": 32.5}, "CCSD(T) against ωB97M-V": {"on_each_member's_sign": {"agree": 3, "disagree": 0}, "on_each_pair's_order": {"agree": 3, "disagree": 0}, "mean_difference": -0.183, "mean_absolute_difference_as_percent_of_the_mean_size": 2.2, "mean_absolute_difference_in_changes_between_members_as_percent_of_their_mean_size": 21.7}}}, {"quantity": "the adiabatic electron affinity, in eV", "methods_and_checks": ["Single points in PySCF, in a triple-zeta basis with diffuse functions (quadruple zeta for CCSD(T)), on ωB97X-D3(BJ) structures, with a shared spin–orbit shift and, unless the value is vertical, zero-point energy. A member may never have been made. Each ion has the lowest form that any start reached. Other isomers weren't searched for, and may lie lower. The check that follows covers only the members that are marked as within it. On 36 measured adiabatic electron affinities of transition metals' compounds (mostly oxides and carbonyls, with only two halides), ωB97M-V is off by a mean of 0.20 eV (9.8%), which passes the limit of 12% that was set beforehand, as do its trends."], "members": [{"member": "MoI2", "ωB97M-V": 2.91, "PBE0-D3(BJ)": 2.86, "r²SCAN-D4": 2.79, "B2GP-PLYP-D3(BJ)": 2.8, "CCSD(T)": 2.92}, {"member": "MoOI2", "ωB97M-V": 2.49, "PBE0-D3(BJ)": 2.19, "r²SCAN-D4": 2.09, "B2GP-PLYP-D3(BJ)": 2.25, "CCSD(T)": 2.37}, {"member": "MoO2I2", "ωB97M-V": 3.09, "PBE0-D3(BJ)": 2.85, "r²SCAN-D4": 2.66, "B2GP-PLYP-D3(BJ)": 2.57, "CCSD(T)": 2.82}], "agreement": {"margin": 0.05, "all methods": {"on_each_member's_sign": {"agree": 3, "disagree": 0}, "on_each_pair's_order": {"agree": 2, "disagree": 1}}, "PBE0-D3(BJ) against ωB97M-V": {"on_each_member's_sign": {"agree": 3, "disagree": 0}, "on_each_pair's_order": {"agree": 2, "disagree": 0, "too_close_to_tell": 1}, "mean_difference": -0.197, "mean_absolute_difference_as_percent_of_the_mean_size": 6.9, "mean_absolute_difference_in_changes_between_members_as_percent_of_their_mean_size": 41.7}, "r²SCAN-D4 against ωB97M-V": {"on_each_member's_sign": {"agree": 3, "disagree": 0}, "on_each_pair's_order": {"agree": 2, "disagree": 1}, "mean_difference": -0.317, "mean_absolute_difference_as_percent_of_the_mean_size": 11.2, "mean_absolute_difference_in_changes_between_members_as_percent_of_their_mean_size": 51.7}, "B2GP-PLYP-D3(BJ) against ωB97M-V": {"on_each_member's_sign": {"agree": 3, "disagree": 0}, "on_each_pair's_order": {"agree": 2, "disagree": 1}, "mean_difference": -0.29, "mean_absolute_difference_as_percent_of_the_mean_size": 10.2, "mean_absolute_difference_in_changes_between_members_as_percent_of_their_mean_size": 68.3}, "CCSD(T) against ωB97M-V": {"on_each_member's_sign": {"agree": 3, "disagree": 0}, "on_each_pair's_order": {"agree": 2, "disagree": 1}, "mean_difference": -0.127, "mean_absolute_difference_as_percent_of_the_mean_size": 4.7, "mean_absolute_difference_in_changes_between_members_as_percent_of_their_mean_size": 46.7}}}, {"quantity": "the peak of the total cross section for ionisation by electrons, in Å²", "methods_and_checks": ["The binary-encounter-Bethe (BEB) model, on PySCF's Hartree–Fock orbitals with its threshold moved to DFT's ionisation energy, or on G₀W₀'s levels from ωB97X-D3(BJ). Both have core potentials beyond Ne. On 1 measured peak cross section of a transition metal's compound, BEB on Hartree–Fock's levels is off by 0.30 Å² (2.0%), but that is too few to judge."], "members": [{"member": "MoI2", "BEB on Hartree–Fock's levels": 15.4, "BEB on G₀W₀'s levels": 17.3}, {"member": "MoOI2", "BEB on Hartree–Fock's levels": 14.9, "BEB on G₀W₀'s levels": 17.0}, {"member": "MoO2I2", "BEB on Hartree–Fock's levels": 15.1, "BEB on G₀W₀'s levels": 17.3}], "agreement": {"BEB on G₀W₀'s levels against BEB on Hartree–Fock's levels": {"on_each_member's_sign": {"agree": 3, "disagree": 0}, "on_each_pair's_order": {"agree": 2, "disagree": 0, "too_close_to_tell": 1}, "mean_difference": 2.07, "mean_absolute_difference_as_percent_of_the_mean_size": 13.7, "mean_absolute_difference_in_changes_between_members_as_percent_of_their_mean_size": 60.0}}}, {"quantity": "the mean static electronic polarisability, in Å³", "methods_and_checks": ["ωB97M-V without its VV10 term, in PySCF, with all electrons in x2c-TZVPPall and diffuse functions. The polarisability is the electronic part alone, from the dipole in small static fields. The check that follows covers only the members that are marked as within it. On 16 measured polarisabilities (of hydrides, halides, three metallocenes and OsO4), ωB97M-V is off by a mean of 0.31 Å³ (3.6%), which passes the limit of 6% that was set beforehand, as do its trends."], "members": [{"member": "MoI2", "ωB97M-V": 17.7}, {"member": "MoOI2", "ωB97M-V": 17.1}, {"member": "MoO2I2", "ωB97M-V": 17.2}]}]}